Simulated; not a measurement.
{"defect": "interstitial H", "place": "0.1 Å into the GaN from interface 2, the N face, (000-1), of GaN under HfO₂", "stack": "HfO₂ on GaN(0001)", "series": ["interstitial H in a stack of HfO₂ on GaN(0001), by its depth at interface 2, the N face, (000-1), of GaN under HfO₂"], "model": "The clean cell has 263 atoms and is 11.5 × 11.5 Å in the plane. It repeats 13 Å of GaN and 10 Å of amorphous HfO₂, with no vacuum. The cell is a periodic stack of 13 Å of GaN(0001), at its own r²SCAN lattice in the plane, and 10 Å of amorphous HfO₂, of about 9.7 g/cm³. The channel's two faces have 14 Ga–O, 12 N–Hf, 3 N–H and 1 Ga–H bonds. The film has just enough oxygen to close every shell. The learned potentials NEP89 and PET-MAD melted the film and cooled it over about 110 ps, with restraints that kept the faces' chosen bonds, the layers and a small dipole, and kept it from crystallising. It was chosen from several such quenches for a clean gap and a weak field in the channel, in r²SCAN. r²SCAN made and undid 12 defects in it, to let it settle, and relaxed its atoms and its period. A real interface has many local structures, and this is only one model.", "method": "Plane-wave PAW DFT in our DFT code, with waves that fade out about a cutoff of 510 eV and end at 561, the one k-point (¼, ¼, ¼) and 0.01 eV of Gaussian smearing. The meta-GGA r²SCAN and the screened hybrid HSE06 each relaxed all the atoms, at a fixed lattice. The learned potential PET-MAD, which knows no charge, relaxed 74 starts near this site and proposed 24 forms. Rough neutral single points, and then the relaxed states' orbitals, suggested which charges could be stable with the Fermi level between about -0.7 and 4.8 eV on HSE06's scale below. No charge past ±4 was tried, nor past ±2 in a cell that differs from the clean one only by an O atom or an added H. r²SCAN relaxed the likeliest forms, and some that were built by rule, with the charge +1, 0 or −1. In each charge that it held, it also relaxed any new form among the lowest two that another learned potential found from those forms and 32 or more distortions. That search had two rounds, whose starts and forms are counted together, repeats included. The second had more and other distortions, and handed up to twice as many forms to r²SCAN. HSE06 relaxed the lowest of them and further starts, with the charge +1, 0 or −1. Each charge's lowest state was then solved again, in every functional, with a free spin and a search for lower electronic states. A charge counts only if it stays at the defect. Its periodic images are removed by this study's own solution of Komsa and Pasquarello's model, with a Gaussian charge and a fitted dipole between layers of calculated permittivity, lined up at the far atoms. As a check, HSE06 relaxed each state again in a cell of twice the area, without that search. A layer's band edges are calculated apart, in the same functional on a k-mesh, and lined up by the potential at its inner atoms. They are the bulk material's, and lack a thin layer's confinement, though a monolayer's are those of the lone sheet. A crystal's have r²SCAN's shift from spin–orbit coupling, which nothing else has, and a glass's lie in the tails of its bands. No energy has vibrations or temperature.", "known_errors": "Against 10 measured levels of dangling bonds at Si and SiC under SiO₂, HSE06 was 0.58 eV off on average (28% of the gap). That failed our check, as it did no better between like cases than predicting no change. On Si its +1/0 levels were on average 0.31 eV too low (28%), and its 0/−1 levels 0.13 eV too high (12%). On the hollow site, which was tried afterwards, its +1/0 level was 0.43 eV too low (13%), and its 0/−1 level 0.92 eV too high (28%). Against 46 measured levels of main-group defects in bulk crystals, placed in the middle of such stacks' channels, HSE06 gave a value for 43, and was 0.13 eV off on average (7% of the gap). That missed our marks, but beat predicting no change between like cases. Against 24 measured levels of transition metals placed likewise, HSE06 was 0.18 eV off on average (13% of the gap). That passed our check. Against 9 measured levels in insulators, which are less surely assigned, HSE06 gave a value for 7, and was 0.54 eV off on average (8% of the insulator's calculated gap), mostly too low. That missed our marks, but beat predicting no change between like cases. Against 36 measured valence offsets at insulators, HSE06 was 0.73 eV off on average (36% of their size), mostly too low. That missed our marks, but beat predicting no change between like cases. HSE06's isotropic hyperfine couplings were a median of 22% from 9 measured ones. That missed our marks, but beat predicting no change between like cases. This stack's HSE06 barrier for holes from GaN into amorphous HfO₂, at its (0001) face, is 0.45 eV (75%) over the median of 5 laboratories' measurements, which span 1.1 eV. This stack's HSE06 barrier for holes from GaN into amorphous HfO₂, at its (000-1) face, is 0.71 eV (51%) under one laboratory's measurement. A 4×4 k-mesh moved r²SCAN's formation energies of seven defects by up to 0.03 eV (about 1%) in a stack on Si that is 12 Å wide, and a Si vacancy's by 0.18 eV (about 5%) in one of 11 Å. The search for forms had one round unless the method says two, and it can miss a lower one, above all in a glass. After one round, a harder search put some charge over 0.1 eV lower in r²SCAN in 18 of 70 random defects, by 0.55 eV on average (19% of those formation energies) and up to 1.3. After two, a third round did so in 8 of 50 others, by 0.47 eV on average (23% of those formation energies) and up to 1.0. A state with fewer than two unpaired electrons had our DFT code's light search for lower electronic states, and its standard one lowered none of 180 such states. In 139 defects, VASP's r²SCAN levels on the same structures differed by 0.02 eV on average (0.8% of the first layer's HSE06 gap).", "notes": ["In HSE06's charge 0 the H is no atom or hydride, but still a proton on an anion, and each electron beyond charge +1 lies on the stack's own atoms beside it.", "At a level outside the gap of GaN, one of the two charges would in time give its carrier to those bands. It stays at the defect here, since this thin cell's gap is wider or its own atoms hold it."], "conventions": "Edges, levels and orbitals count from each functional's own valence edge of GaN, where that layer comes nearest to the defect. A formation energy has the Fermi level there, and exchanges atoms with H₂ molecules. Atoms keep their numbers in the clean stack. The near atoms' places count from the defect's centre, with z across the layers. Each is at its periodic image nearest that, so a bond may cross the cell's edge. An IAO charge is an atom's charge in our DFT code's intrinsic atomic orbitals. A distortion includes any shift of whole layers against each other, which so small a cell can exaggerate.", "band_edges_eV": {"HSE06": {"GaN": {"valence": 0.0, "conduction": 3.21}, "amorphous HfO₂": {"valence": -0.69, "conduction": 4.87}}, "HISS": {"GaN": {"valence": 0.0, "conduction": 4.06}, "amorphous HfO₂": {"valence": -0.84, "conduction": 5.52}}, "TASK": {"GaN": {"valence": 0.0, "conduction": 3.11}, "amorphous HfO₂": {"valence": -0.56, "conduction": 4.76}}, "r²SCAN": {"GaN": {"valence": 0.0, "conduction": 2.36}, "amorphous HfO₂": {"valence": -0.5, "conduction": 3.95}}, "G₀W₀ from HSE06, in the bulk crystal, on HSE06's scale, with no like correction to the defect's levels": {"known_error": "G₀W₀'s edges aren't shown to be better than the hybrids'.", "GaN": {"valence": -0.8, "conduction": 3.11}}}, "lowest held charges as the Fermi level rises through the gap of GaN": {"HSE06": ["+1", "−1"], "HISS": ["+1", "−1"], "TASK": ["+1", "−1"], "r²SCAN": ["+1", "−1"]}, "charge_transition_levels": [{"charges": "+1/0", "eV": {"HSE06": 3.83, "HISS": 4.34, "TASK": 3.41, "r²SCAN": 3.16}, "against GaN": {"over the conduction edge": ["HSE06", "HISS", "TASK", "r²SCAN"]}, "in_HSE06": {"both_charges_can_be_the_lowest": false, "that without the shift of the whole GaN against the rest": 13.3, "note": "The two charges differ in their bonds, so the distortion and any relaxation energy include that rebonding, which may have a barrier.", "from the edges of GaN, eV": {"over_valence": 3.83, "under_conduction": -0.62}, "from the edges of amorphous HfO₂, eV": {"over_valence": 4.52, "under_conduction": 1.04}, "at the fixed atoms of charge 0": {"vertical_level_eV": 2.25, "relaxation_energy_eV": 1.58}, "eV in a cell of twice the area": 3.81}}, {"charges": "+1/−1", "eV": {"HSE06": 2.91, "HISS": 3.37, "TASK": 2.47, "r²SCAN": 2.27}, "against GaN": {"in the gap": ["HSE06", "HISS", "TASK", "r²SCAN"]}, "in_HSE06": {"both_charges_can_be_the_lowest": true, "mass_weighted_distortion_angstrom_root_u": 16.7, "that without the shift of the whole GaN against the rest": 14.3, "note": "The two charges differ in their bonds, so the distortion and any relaxation energy include that rebonding, which may have a barrier.", "from the edges of GaN, eV": {"over_valence": 2.91, "under_conduction": 0.3}, "from the edges of amorphous HfO₂, eV": {"over_valence": 3.6, "under_conduction": 1.95}, "eV in a cell of twice the area": 2.88}}, {"charges": "0/−1", "eV": {"HSE06": 2.0, "HISS": 2.4, "TASK": 1.52, "r²SCAN": 1.37}, "against GaN": {"in the gap": ["HSE06", "HISS", "TASK", "r²SCAN"]}, "in_HSE06": {"both_charges_can_be_the_lowest": false, "mass_weighted_distortion_angstrom_root_u": 8.0, "note": "The two charges differ in their bonds, so the distortion and any relaxation energy include that rebonding, which may have a barrier.", "from the edges of GaN, eV": {"over_valence": 2.0, "under_conduction": 1.21}, "from the edges of amorphous HfO₂, eV": {"over_valence": 2.69, "under_conduction": 2.87}, "at the fixed atoms of charge −1": {"vertical_level_eV": -0.14, "relaxation_energy_eV": 2.14}, "eV in a cell of twice the area": 1.96}}], "U = E(q+1) + E(q−1) − 2E(q), in eV, by q": {"0": {"HSE06": -1.83, "HISS": -1.94, "TASK": -1.89, "r²SCAN": -1.79}}, "agreement_of_the_functionals": {"formation_energies_of_one_sign": "3 of 3"}, "run_times": ["r²SCAN relaxation in our DFT code (263 atoms): 176 s on 16 vCPUs (AMD EPYC).", "search of the defect's forms with the learned potential PET-MAD, 2 runs (264 atoms): 301 to 356 s each on 16 vCPUs (AMD EPYC, Intel Xeon).", "r²SCAN single point with a search for lower states in our DFT code (263 atoms): 182 s on 32 vCPUs (AMD EPYC).", "r²SCAN rough single points on the proposed forms in our DFT code, 6 runs (264 atoms): 226 to 297 s each on 16 vCPUs (AMD EPYC 9755, Intel Xeon 6975P-C).", "r²SCAN relaxation in our DFT code, 27 runs (263 to 264 atoms): 14 to 37 s each on one H100.", "relaxations with a learned potential, and not DFT, 6 runs (264 atoms): 10 to 21 s each on one shared H100.", "r²SCAN single point with a search for lower states in our DFT code, 3 runs (264 atoms): 17 to 19 s each on one H100.", "HSE06 relaxation in our DFT code, 2 runs (263 to 526 atoms): 33 to 49 s each on one H200.", "HSE06 single point with a search for lower states in our DFT code (263 atoms): 1,140 s on 32 vCPUs (AMD EPYC).", "HSE06 relaxation in our DFT code, 7 runs (264 to 527 atoms): 22 to 153 s each on one H100.", "HSE06 single point with a search for lower states in our DFT code, 5 runs (264 atoms): 59 to 76 s each on one H100.", "HISS single point with a search for lower states in our DFT code, 3 runs (264 atoms): 76 to 78 s each on one H100.", "HISS single point with a search for lower states in our DFT code (263 atoms): 1,463 s on 32 vCPUs (AMD EPYC).", "TASK single point with a search for lower states in our DFT code, 3 runs (264 atoms): 18 to 19 s each on one H100.", "TASK single point with a search for lower states in our DFT code (263 atoms): 170 s on 32 vCPUs (AMD EPYC)."]}